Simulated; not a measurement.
{"formula": "ScTaPd2Sn2", "space_group": "Pmn2_1", "property": "effective masses", "method": {"name": "r²SCAN without spin–orbit coupling or phonons, as the bare bands' conductivity masses, averaged over each edge's carriers at 300 K", "program": "The DFT code and BoltzTraP2 26.3.1", "known_error": "In our tests against HSE06 with spin–orbit coupling, r²SCAN's mean masses were 8% off for the electrons of 12 semiconductors and 13% off for the holes of nine, which were mostly too light."}, "notes": ["A carrier's mass is the harmonic mean over directions.", "The distance to the next band is the least at one k-point, among the states within 0.1 eV of the edge.", "Spin–orbit coupling on its heavy atoms can change the masses markedly.", "Coordinates of k are in the reciprocal axes of the conventional cell.", "The remaining notes are on the crystal's structure and ground state.", "In an intermetallic compound, boride, carbide or silicide of a transition metal, the gap in r²SCAN can be too wide as well as too narrow."], "caution": "Some of these results are doubtful; see the notes after them.", "values": {"electron_mass_mₑ": 0.74, "electron_masses_by_direction_mₑ": {"along c": 0.52, "along a": 0.79, "along b": 1.2}, "electron_density_of_states_mass_mₑ": 1.4, "effective_density_of_conduction_states_at_300_K_per_cm3": 4.3e+19, "conduction_bottom_at": "zone-boundary point k = (0.5, 0, 0)", "distance_to_the_next_conduction_band_eV": 0.0, "hole_mass_mₑ": 0.9, "hole_masses_by_direction_mₑ": {"along a": 0.47, "along c": 0.98, "along b": 5.0}, "hole_density_of_states_mass_mₑ": 1.7, "effective_density_of_valence_states_at_300_K_per_cm3": 5.5e+19, "valence_top_at": "zone-boundary point k = (0, 0.5, 0)", "distance_to_the_next_valence_band_eV": 0.0}, "structure": {"cell": {"a": 4.423, "b": 8.884, "c": 6.28}, "sites": [["Sc", "2a", 0, 0.1214, 0], ["Ta", "2a", 0, 0.6263, 0.007], ["Pd", "2a", 0, 0.3852, 0.2633], ["Pd", "2a", 0, 0.8645, 0.2451], ["Sn", "2a", 0, 0.1256, 0.4949], ["Sn", "2a", 0, 0.6267, 0.5126]], "relaxed_in": "r²SCAN", "starting_structure": "a calculated one from the Open Quantum Materials Database"}, "ground_state": {"method": "r²SCAN", "program": "dft", "energy_above_hull_meV_per_atom": 9, "magnetic_order": "none"}, "notes_on_the_results": {"notes": ["Two bands meet at the conduction bottom.", "HSE06 puts the valence top near k = (0, 0.33, 0), so the holes' masses may differ from these."]}, "run_times": {"this_property": ["r²SCAN single point with band energies, 2 runs (12 atoms, 96 k-points): 23 s (bands at 2 k-points) and 44 s (bands at 48 k-points) on 4 vCPUs (AMD EPYC).", "r²SCAN single point with band energies, 5 runs (12 atoms, 96 k-points): from 29 s (bands at 251 k-points) to 41 s (bands at 320 k-points) on 16 vCPUs (AMD EPYC), summing to 2.7 min.", "BoltzTraP2, band interpolation and Boltzmann transport (12 atoms, 5 bands, 756 irreducible k-points): 29 s on 4 vCPUs (AMD EPYC).", "Together these used 50 vCPU-minutes."]}}